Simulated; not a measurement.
{"formula": "SrCa(O2)2", "space_group": "C2/m", "property": "relaxed structure and formation energy", "method": {"name": "r²SCAN", "program": "dft", "known_error": "On oxides and halides in our tests, it missed measured formation enthalpies by 0.07 eV per atom and volumes by 1% on average. Its competing phases and elements may have used one too. Put on one zero, their energies agreed within 0.13 meV per atom in nine of ten, but about one magnetic run in fifty ended in another state."}, "notes": ["A learned potential took the relaxation's first steps, and DFT finished it. No distortion of lower symmetry was looked for, except any that an order of spins or orbitals brings, so the crystal may be unstable against one.", "The hull is built from a list of measured and predicted phases of these elements, in the same method. Most of those were relaxed by a learned potential and then loosely by DFT, which in a few left the potential's cell as it was.", "A label such as O1 counts that element's sites, in the structure's order.", "The formation energy is relative to fcc Sr (ferromagnetic in r²SCAN, unlike the real metal; the moments lower that metal by about 8 meV per Sr atom), fcc Ca and O₂ molecules.", "The gap in r²SCAN is typically 20 to 30% too narrow, by our tests."], "values": {"formation_energy_eV_per_atom": -2.092, "energy_above_hull_meV_per_atom": 37, "cohesive_energy_eV_per_atom": 4.63, "band_gap_eV": 2.93, "gap_is_direct": false, "least_direct_gap_eV": 2.98, "density_g_per_cm3": 3.87, "volume_Å3_per_atom": 13.7, "magnetic_order": "none", "dimensions_of_bonding": 3, "is_polar": false, "nearest_neighbours_Å": {"O–O": 1.48, "Ca–O": 2.34, "Sr–O": 2.5}, "neighbours": {"Sr": "8 O (4 at 2.50, 2 at 2.57 and 2 at 2.59 Å) [2 more O at 3.17 Å]", "Ca": "8 O (2 at 2.34, 2 at 2.41 and 4 at 2.50 Å)", "O1": "1 O at 1.48 Å, 3 Ca (1 at 2.41 and 2 at 2.50 Å) and 1 Sr at 2.59 Å", "O2": "1 O at 1.49 Å, 1 Ca at 2.34 Å and 3 Sr (2 at 2.50 and 1 at 2.57 Å)"}, "shortest_distances_of_other_pairs_Å": {"Sr–Ca": 3.68, "Sr–Sr": 3.9, "Ca–Ca": 3.9}, "lowest_mixture_of_other_formulas": [{"formula": "CaO2", "space_group": "C2/c", "share_of_atoms": 0.5, "formation_energy_eV_per_atom": -2.161, "structure_is_from": "OQMD"}, {"formula": "SrO2", "space_group": "C2/c", "share_of_atoms": 0.5, "formation_energy_eV_per_atom": -2.097, "structure_is_from": "OQMD"}], "energy_above_that_mixture_meV_per_atom": 37}, "structure": {"cell": {"a": 6.164, "b": 4.777, "c": 5.591, "beta": 92.58}, "sites": [["Sr", "2a", 0, 0, 0], ["Ca", "2d", 0, 0.5, 0.5], ["O", "4i", 0.1102, 0, 0.452], ["O", "4i", 0.4127, 0, 0.0882]], "relaxed_in": "r²SCAN", "before_relaxation": {"source": "a calculated one from the Open Quantum Materials Database", "space_group": "C2/m", "cell": {"a": 6.009, "b": 4.746, "c": 5.8, "beta": 92.94}, "sites": [["Sr", "2a", 0, 0, 0], ["Ca", "2d", 0, 0.5, 0.5], ["O", "4i", 0.1021, 0, 0.4311], ["O", "4i", 0.4187, 0, 0.0944]]}}, "notes_on_the_results": {"notes": ["Through its 8 O, Sr shares edges with 6 Sr and 6 Ca. Through its 8 O, Ca shares edges with 6 Sr and 6 Ca.", "Another structure of this formula, one from OQMD in space group C2, lies 19 meV per atom below the crystal. That structure has a formation energy of −2.111 eV per atom and 13.8 Å³ per atom, and is listed with 6 atoms in its primitive cell. On its own mesh of k-points, that structure's gap is 3.6 eV in r²SCAN.", "The SrO₂ in the mixture lies 9 meV per atom below a measured form, which is in space group I4/mmm (COD 1010114).", "No moments survive from a start with parallel spins.", "The band gap is indirect, from the zone-boundary point k = (1, 0, 0) to a point near k = (0.53, 0.03, −0.47). The least direct gap lies at the zone-boundary point k = (0.5, 0.5, −0.5). Here k is in the reciprocal axes of the conventional cell."]}, "run_times": {"relaxation_and_ground_state": ["The learned potential PET-MAD, first guess at the structure, which DFT may not use (6 atoms): 9 s on 4 vCPUs (Intel Xeon).", "r²SCAN single point, 2 runs (6 atoms): 6 s (100 k-points, spin-polarised) and 11 s (500 k-points) on 4 vCPUs (AMD EPYC).", "r²SCAN relaxation (6 atoms, 100 k-points, 7 steps): 7 s on 4 vCPUs (AMD EPYC).", "r²SCAN single point with band energies, 4 runs (6 atoms, 100 k-points): from 7 s (bands at 214 k-points) to 8 s (bands at 45 k-points) on 4 vCPUs, summing to 29 s.", "Together these used 4.1 vCPU-minutes."]}}